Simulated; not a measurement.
{"formula": "ZnMnCl6", "space_group": "P-31m", "property": "Bader charges", "method": {"name": "r²SCAN+U+rVV10 (U = 1.7 eV on Mn), with Bader's analysis of the density", "program": "our DFT code", "known_error": "In our tests on over 100 crystals, our DFT code's and VASP's mean charges of an element differed by 0.01 e in the median, and by about 0.3 e at most, in perchlorates, where our DFT code's match a calculation with all the electrons."}, "notes": ["A Bader charge is not an oxidation state: in a salt it's usually smaller, and in an alloy it also counts how the atoms share the space.", "Our own script averages the atoms' charges, and gives any maximum of the density on a bond between two like atoms of a non-metal or metalloid to those atoms.", "The remaining notes are on the crystal's structure and ground state.", "In our tests on five chlorides and bromides, the gap in r²SCAN with a U was up to 1.5 eV too narrow.", "r²SCAN+U+rVV10 can choose the wrong magnetic order, or give one to a crystal that really has none."], "caution": "The crystal's structure or ground state is in some doubt; see the notes after the results.", "values": {"mean_charges_e": {"Zn": 1.22, "Mn": 1.65, "Cl": -0.48}, "mean_basin_volumes_Å3": {"Zn": 10.2, "Mn": 8.3, "Cl": 28.2}}, "structure": {"cell": {"a": 6.052, "c": 5.939}, "sites": [["Zn", "1a", 0, 0, 0], ["Mn", "1b", 0, 0, 0.5], ["Cl", "6k", 0.304, 0, 0.269]], "relaxed_in": "r²SCAN+U+rVV10 (U = 1.7 eV on Mn)", "starting_structure": "a calculated one from the Alexandria database"}, "ground_state": {"method": "r²SCAN+U+rVV10", "program": "our DFT code", "energy_above_hull_meV_per_atom": 70, "magnetic_order": "antiferromagnetic"}, "notes_on_the_results": {"notes": ["The remaining notes are on the crystal's structure and ground state.", "The crystal's relaxation began in space group C2/m with 8 atoms in the primitive cell, and ended within 0.03 Å of the higher symmetry of space group P-31m.", "Another structure of this formula, one built by analogy with a form of FeHfCl₆, in space group P-31c, lies 48 meV per atom below the crystal."]}, "run_times": {"this_property": ["Our DFT code, r²SCAN+U+rVV10 single point with Bader charges (16 atoms, 96 k-points, spin-polarised): 35 s on 16 vCPUs (Intel Xeon)."]}}